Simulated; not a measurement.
{"formula": "SrCu2(TeO3)2Cl2", "space_group": "P2_1", "property": "band gap", "method": {"name": "HSE06, without phonons or spin–orbit coupling, but for the values that name the coupling", "program": "dft", "known_error": "In our tests on nine magnetic oxides of copper, HSE06's gap was always wider than the measured one, by 1.4 eV on average."}, "notes": ["Excitations within a partly filled d shell can absorb light far below this gap.", "That is with the moments along c, and is only an estimate, since a magnet's band edges may be other states in the two methods.", "Coordinates of k are in the reciprocal axes of the conventional cell.", "The remaining notes are on the crystal's structure and ground state.", "r²SCAN can choose the wrong magnetic order, or give one to a crystal that really has none."], "values": {"band_gap_eV": 3.39, "gap_type": "direct", "valence_top_at": "zone-boundary point k = (0.5, 0, 0)", "conduction_bottom_at": "zone-boundary point k = (0.5, 0, 0)", "least_direct_gap_eV": 3.39, "band_gap_with_spin_orbit_eV": 3.38, "sizes_of_the_largest_moments_within_atomic_spheres_μB": {"Cu": 0.74}}, "structure": {"cell": {"a": 7.229, "b": 7.299, "c": 8.277, "beta": 96.81}, "sites": [["Sr", "2a", 0.1265, 0, 0.0619], ["Cu", "2a", 0.318, 0.9882, 0.5854], ["Cu", "2a", 0.3599, 0.5068, 0.086], ["Te", "2a", 0.131, 0.6389, 0.3847], ["Te", "2a", 0.3526, 0.3648, 0.7673], ["Cl", "2a", 0.0988, 0.7536, 0.767], ["Cl", "2a", 0.45, 0.2697, 0.3783], ["O", "2a", 0.1286, 0.1738, 0.6246], ["O", "2a", 0.1429, 0.6243, 0.1581], ["O", "2a", 0.1916, 0.8893, 0.3867], ["O", "2a", 0.2014, 0.3394, 0.9405], ["O", "2a", 0.4596, 0.1253, 0.7586], ["O", "2a", 0.4621, 0.943, 0.0631]], "relaxed_in": "r²SCAN", "starting_structure": "a calculated one from the Materials Project"}, "ground_state": {"method": "r²SCAN", "program": "dft", "energy_above_hull_meV_per_atom": 0, "band_gap_eV": 1.3, "band_gap_with_spin_orbit_eV": 1.3, "magnetic_order": "ferrimagnetic"}, "notes_on_the_results": {"notes": ["Both edges belong to the spin of the negative moments.", "The gap with spin–orbit coupling is HSE06's, less the 0.01 eV that the coupling takes from the gap in r²SCAN on this structure.", "The remaining notes are on the crystal's structure and ground state.", "Its opposed Cu moments are equal, as in an antiferromagnet, and it counts as ferrimagnetic only because no symmetry relates their sites."]}, "run_times": {"this_property": ["HSE06 single point with band energies (26 atoms, 3×3×3 k-mesh, bands at 7 k-points, spin-polarised): 3.1 min on 16 vCPUs (AMD EPYC)."]}}